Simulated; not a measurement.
{"formula": "Y6CrGe2S14", "space_group": "P1", "property": "band gap", "method": {"name": "HSE06, without phonons or spin–orbit coupling", "program": "dft", "known_error": "In our tests on 44 magnetic insulators of 3d metals, HSE06 missed the measured gap, mostly an edge of absorption, by 0.7 eV on average, and was usually too wide."}, "notes": ["Whether the gap is direct is judged in the zone of the magnetic cell, which is twice as large as the crystal's primitive cell and folds its bands.", "HSE06 can open a false gap in a magnetic chalcogenide, pnictide or intermetallic compound of V, Cr, Fe, Co or Ni that is really a metal, or make a real gap far too wide: in one of our tests three times the measured one.", "The remaining notes are on the crystal's structure and ground state.", "r²SCAN can choose the wrong magnetic order, or give one to a crystal that really has none."], "caution": "The crystal's structure or ground state is in some doubt; see the notes after the results.", "structure": {"cell": {"a": 5.9, "b": 9.682, "c": 9.78, "alpha": 60.57, "beta": 89.5, "gamma": 89.98}, "sites": [["Y", "1a", 0, 0, 0], ["Y", "1a", 0.0004, 0.9202, 0.5783], ["Y", "1a", 0.0026, 0.4939, 0.0763], ["Y", "1a", 0.5039, 0.362, 0.8505], ["Y", "1a", 0.5087, 0.2763, 0.4364], ["Y", "1a", 0.5094, 0.779, 0.3577], ["Cr", "1a", 0.3128, 0.1412, 0.2108], ["Ge", "1a", 0.4225, 0.8067, 0.8828], ["Ge", "1a", 0.9317, 0.47, 0.5489], ["S", "1a", 0.0657, 0.2926, 0.9568], ["S", "1a", 0.0815, 0.2363, 0.3593], ["S", "1a", 0.0822, 0.8984, 0.3154], ["S", "1a", 0.2633, 0.7144, 0.1184], ["S", "1a", 0.2648, 0.0436, 0.7412], ["S", "1a", 0.265, 0.6601, 0.7917], ["S", "1a", 0.3034, 0.4736, 0.5462], ["S", "1a", 0.5479, 0.3837, 0.118], ["S", "1a", 0.5502, 0.0424, 0.0682], ["S", "1a", 0.5648, 0.983, 0.476], ["S", "1a", 0.7718, 0.233, 0.6918], ["S", "1a", 0.7723, 0.6196, 0.6365], ["S", "1a", 0.7761, 0.5615, 0.3134], ["S", "1a", 0.795, 0.8029, 0.8873]], "relaxed_in": "r²SCAN", "starting_structure": "a calculated one from the Alexandria database"}, "values": {"band_gap_eV": 1.72, "gap_type": "indirect, but nearly direct", "least_direct_gap_eV": 1.74}, "ground_state": {"method": "r²SCAN", "program": "dft", "energy_above_hull_meV_per_atom": 16, "band_gap_eV": 0.62, "magnetic_order": "antiferromagnetic"}, "notes_on_the_results": {"notes": ["The remaining notes are on the crystal's structure and ground state.", "The crystal's relaxation began in space group P3 with 23 atoms in the primitive cell, and didn't keep that symmetry."]}, "run_times": {"this_property": ["HSE06 single point with band energies (46 atoms, 8 k-points, bands at 7 k-points, spin-polarised): 3.4 min on 32 vCPUs (AMD EPYC)."]}}